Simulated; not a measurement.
{"formula": "Tl3MoO3F3", "space_group": "R3", "property": "relaxed structure and formation energy", "method": {"name": "r²SCAN", "program": "our DFT code", "known_error": "On oxides and halides in our tests, it missed measured formation enthalpies by 0.07 eV per atom and volumes by 1% on average. Its competing phases and elements may have used any of our builds. Put on one zero, their energies agreed within 0.13 meV per atom in nine of ten, but about one magnetic run in fifty ended in another state."}, "notes": ["A learned potential took the relaxation's first steps, and DFT finished it. No distortion of lower symmetry was looked for, except any that an order of spins or orbitals brings, so the crystal may be unstable against one.", "The values with spin–orbit coupling rest on a further run, with no atom moved. All the others leave it out. In our tests on six compounds, our DFT code and VASP differed by 0.01 eV per atom on average in the coupling's effect on the formation energy.", "The hull is built from a list of measured and predicted phases of these elements, in the same method. Most of those were relaxed by a learned potential and then loosely by DFT, which in a few left the potential's cell as it was.", "In our tests the cohesive energies of 22 transition metals missed by 0.4 eV per atom on average, and a compound carries its elements' errors in proportion.", "Without spin–orbit coupling, which lowers free atoms of Tl, Pb, Bi and Po, the cohesive energy is too high.", "A label such as Tl1 counts that element's sites, in the structure's order.", "The formation energy is relative to hcp Tl, bcc Mo, O₂ molecules and F₂ molecules.", "Our list of phases has no other structure of this formula, so none was compared.", "In a wide-gap oxide of Ti, V, Nb, Ta, Mo or W, the gap in r²SCAN is typically 0 to 15% below the measured edge of absorption, by our tests.", "With spin–orbit coupling a gap in r²SCAN is usually too narrow, so it needn't be nearer the real one than the gap without."], "structure": {"cell": {"a": 6.492, "c": 15.111}, "sites": [["Tl", "3a", 0, 0, 0], ["Tl", "3a", 0, 0, 0.2403], ["Tl", "3a", 0, 0, 0.4963], ["Mo", "3a", 0, 0, 0.7464], ["O", "9b", 0.062, 0.4597, 0.4624], ["F", "9b", 0.1281, 0.7091, 0.3141]], "relaxed_in": "r²SCAN", "before_relaxation": {"source": "a calculated one from the Open Quantum Materials Database", "space_group": "R3", "cell": {"a": 6.328, "c": 14.828}, "sites": [["Tl", "3a", 0, 0, 0], ["Tl", "3a", 0, 0, 0.2433], ["Tl", "3a", 0, 0, 0.4925], ["Mo", "3a", 0, 0, 0.7511], ["O", "9b", 0.0508, 0.4538, 0.4688], ["F", "9b", 0.1251, 0.7138, 0.3174]]}}, "values": {"formation_energy_eV_per_atom": -2.004, "energy_above_hull_meV_per_atom": 0, "cohesive_energy_eV_per_atom": 4.31, "band_gap_eV": 3.34, "gap_is_direct": false, "least_direct_gap_eV": 3.45, "density_g_per_cm3": 7.35, "volume_Å3_per_atom": 18.38, "magnetic_order": "none", "formation_energy_with_spin_orbit_eV_per_atom": -1.946, "band_gap_with_spin_orbit_eV": 3.17, "least_direct_gap_with_spin_orbit_eV": 3.28, "dimensions_of_bonding": 3, "is_polar": true, "nearest_neighbours_Å": {"Mo–O": 1.76, "Mo–F": 2.11, "Tl–F": 2.66}, "neighbours": {"Tl1": "3 F at 2.78 Å and 3 O at 2.99 Å [3 more O at 3.47 Å]", "Tl2": "3 F at 2.66 Å and 3 O at 2.82 Å [TlF₃O₃ octahedron, angles 83 to 104°]", "Tl3": "3 F at 2.73 Å and 3 O at 2.85 Å", "Mo": "3 O at 1.76 Å and 3 F at 2.11 Å [MoO₃F₃ octahedron, uneven bonds, angles 75 to 103°]", "O": "1 Mo at 1.76 Å and 3 Tl (1 at 2.82, 1 at 2.85 and 1 at 2.99 Å)", "F": "1 Mo at 2.11 Å and 3 Tl (1 at 2.66, 1 at 2.73 and 1 at 2.78 Å)"}, "shortest_distances_of_other_pairs_Å": {"Tl–Tl": 3.63, "Tl–Mo": 3.78}, "lowest_mixture_of_other_formulas": [{"formula": "Tl3Mo2O6F3", "space_group": "P6_3/mmc", "share_of_atoms": 0.7, "formation_energy_eV_per_atom": -2.045, "structure_is_by_analogy": true}, {"formula": "TlF", "space_group": "Pbcm", "share_of_atoms": 0.3, "formation_energy_eV_per_atom": -1.882, "structure_is_from": "the Materials Project"}], "energy_above_that_mixture_meV_per_atom": -7}, "notes_on_the_results": {"notes": ["Through its 3 O and 3 F, Tl1 shares a face with 1 Tl, edges with 3 Mo, and corners with 9 Tl (Tl–F/O–Tl 95 to 111°). Through its 3 O and 3 F, Tl2 shares a face with 1 Tl, edges with 3 Tl, and corners with 3 Tl (Tl–F–Tl 95°) and 6 Mo. Through its 3 O and 3 F, Tl3 shares a face with 1 Mo, edges with 3 Tl, and corners with 6 Tl (Tl–O/F–Tl 100 to 111°) and 3 Mo. Through its 3 O and 3 F, Mo shares a face with 1 Tl, edges with 3 Tl, and corners with 9 Tl.", "The relaxed crystal is itself among the listed phases, one from OQMD.", "No moments survive from a start with parallel spins.", "The band gap is indirect, from Γ to the zone-boundary point k = (0, 0.5, 1). The least direct gap lies at a point near k = (0, 0, 0.29). Here k is in the reciprocal axes of the conventional cell."]}, "run_times": {"relaxation_and_ground_state": ["The learned potential PET-MAD, first guess at the structure, which DFT may not use (10 atoms): 17 s on 4 vCPUs (AMD EPYC).", "Our DFT code, r²SCAN single point, 2 runs (10 atoms): 4 s (50 k-points) and 7 s (4×4×4 k-mesh, spin-polarised) on 4 vCPUs (AMD EPYC).", "Our DFT code, r²SCAN relaxation (10 atoms, 4×4×4 k-mesh, 9 steps): 14 s on 4 vCPUs (AMD EPYC).", "Our DFT code, r²SCAN relaxation (10 atoms, 6×6×6 k-mesh, 2 steps): 9 s on 16 vCPUs (Intel Xeon).", "Our DFT code, r²SCAN single point with band energies, 2 runs (10 atoms, 4×4×4 k-mesh): 9 s (bands at 39 k-points) and 10 s (bands at 80 k-points) on 4 vCPUs (AMD EPYC).", "Our DFT code, r²SCAN+SOC single point with band energies, 2 runs (10 atoms, 50 k-points): 4 s (bands at 10 k-points) and 9 s (with a search for the band edges over many further k-points) on 16 vCPUs.", "Together these used 9.9 vCPU-minutes."]}}